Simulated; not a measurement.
{"formula": "NbCo2Ir", "space_group": "P4/mmm", "property": "plasma frequency and Fermi velocity", "method": {"name": "r²SCAN", "program": "The DFT code and BoltzTraP2 26.3.1", "known_error": "In our tests on 28 metals, its plasma frequencies missed the measured ones by 13% in the median and were mostly too high, most of all in the magnets Fe and FeSn, at 1.7 and 2.6 times the measured."}, "notes": ["BoltzTraP2 interpolated the bands from 855 irreducible k-points. The sums over the Fermi surface are at 300 K, without spin–orbit coupling. The plasma frequency is Drude's, unscreened. All electrons are taken to have one mean free path λ, which isn't calculated. Correlations that make electrons heavier are left out.", "These are the figures of the magnetic order that is given, and can change much with that order.", "The remaining notes are on the crystal's structure and ground state.", "r²SCAN puts the magnetic metals Cr, Fe and Co too low in energy beside many of their compounds, so one that has been made can seem unstable, most of all where that element is among its competing phases.", "r²SCAN can give a metal moments that are too large, or that the real one lacks, and can choose the wrong order."], "structure": {"cell": {"a": 3.757, "c": 3.697}, "sites": [["Nb", "1a", 0, 0, 0], ["Co", "2e", 0, 0.5, 0.5], ["Ir", "1c", 0.5, 0.5, 0]], "relaxed_in": "r²SCAN", "starting_structure": "a calculated one from the Alexandria database"}, "values": {"plasma_frequency_eV": 4.54, "rms_fermi_velocity_1e5_m_per_s": 4.34, "resistivity_times_mean_free_path_1e-16_ohm_m2": 11.4, "lowest_plasma_frequency_eV": 4.52, "highest_plasma_frequency_eV": 4.55, "resistivity_times_mean_free_path_along_best_axis_1e-16_ohm_m2": 11.3, "resistivity_times_mean_free_path_along_worst_axis_1e-16_ohm_m2": 11.5, "spin_polarisation_of_current_percent": -27}, "ground_state": {"method": "r²SCAN", "program": "dft", "energy_above_hull_meV_per_atom": 52, "magnetic_order": "ferromagnetic"}, "notes_on_the_results": {"notes": ["The plasma frequency is 4.55 eV in the ab plane and 4.52 along c, with a root mean square of 4.54.", "The resistivity times λ is 11.3 × 10⁻¹⁶ Ω m² in the ab plane and 11.5 along c, with a harmonic mean of 11.4.", "The mean plasma frequency is 2.74 eV for the majority spin and 3.62 eV for the minority spin, which add in squares. In these sums the two spins have 0.10 and 0.44 states per eV and atom, with root-mean-square velocities of 5.99 and 3.85 × 10⁵ m/s. With one relaxation time, the current's spin polarisation is 27%, in favour of the minority spin."]}, "run_times": {"this_property": ["r²SCAN single point with band energies, 5 runs (4 atoms, 4,800 k-points, spin-polarised): from 7 s (bands at 320 k-points) to 15 s (bands at 356 k-points) on 16 vCPUs, summing to 55 s.", "BoltzTraP2, band interpolation and Boltzmann transport, 3 runs (4 atoms, 12 bands): from 11 s (356 irreducible k-points) to 20 s (855 irreducible k-points) on 4 vCPUs (Intel Xeon), summing to 43 s.", "Together these used 18 vCPU-minutes."]}}